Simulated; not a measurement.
{"property": "adsorption energy", "adsorbate": "BuSH", "adsorbate_name": "butanethiol", "adsorbate_formula": "C4H10S", "surface": "W(110), with half a layer of O in threefold hollows (2×1)", "series": ["Adsorption of H2S and the thiols, RSH, on W(110), with half a layer of O in threefold hollows (2×1), changing the group R", "Adsorption of butyl compounds, BuX, on W(110), with half a layer of O in threefold hollows (2×1), changing the head group X", "Adsorption of BuSH on metals with adsorbed O, changing the metal, with its usual cover of O"], "definition": "The energy of the slab with one adsorbate, less those of the relaxed clean slab and the free adsorbate, so that a negative one means binding. It has no zero-point, thermal or spin–orbit term.", "method": "Plane-wave PAW DFT, with a dipole correction and Gaussian smearing of 0.2 eV, extrapolated to none. r²SCAN+rVV10 relaxed the slabs at a cutoff of 570 eV with a Γ-centred 3×3 mesh. rev-vdW-DF2 and vdW-DF2 each relaxed the lowest structure and its references again, with no search of its own (so a looser form may be lower in it) and with the slab scaled to its own lattice, at 510 eV (570 for vdW-DF2). The free adsorbate is in a box, at Γ with 0.01 eV of smearing, relaxed from a conformer that the learned potential OrbMol chose. The DFT code's cutoffs are the middle of a smooth edge, and its single points have its search for lower electronic states. The slab's runs have no spin.", "slab": "The slab was cut from the bulk crystal, with 4 atomic layers. The lowest 2 are held at the bulk's places. Its cell has 64 W and 8 O, and one adsorbate on one side, which is 0.88 per nm².", "search": "The learned potential PET-MAD with D3 and another learned potential proposed poses from 240 starts and 48 further moves. DFT took a few steps in 13 trials, and went on to relax 7. The search was for the whole molecule, and didn't look for its reactions, whose products may lie much lower. Starts were put in contact, so a barrier may lie between the gas and a structure here.", "known_errors": "This sort of face wasn't checked against measurements. On others r²SCAN+rVV10 mostly bound small adsorbates too strongly, with mean errors of 23% for atoms, radicals and CO on bare metals, 31% for other molecules there and 41% on bare conducting compounds. Against the RPA on its own structures, on Cu, Ru, Mo and TiN, r²SCAN+rVV10 bound molecules more strongly by 0.42 eV on average (44%, in 38 cases), and atoms and radicals by 0.45 eV (12%, in 17). rev-vdW-DF2 did so by 21% and 13%. In 70 random cases, two searches that were at least as thorough as this one differed by over 0.05 eV in five (by up to 1.2 eV, or about 50%), and in a sixth only one of them found a minimum with the molecule whole. So a lower structure is missed in a few per cent or more. In 25 cases, 1.3 to 2 times the area moved the energy by 0.02 eV on average (1%), and 0.19 at most. On ten metallic faces two more held layers moved CO's and O's energies by 0.06 eV on average (2%), and by 0.13 at most.", "adsorption_energy_eV": {"r²SCAN+rVV10": -1.42, "rev-vdW-DF2": -1.24, "vdW-DF2": -0.8}, "agreement": "The 3 functionals agree on the sign. They span 0.62 eV, or 44% of r²SCAN+rVV10's value.", "lower_product_from_another_start": {"about": "So in r²SCAN+rVV10 the whole adsorbate is at best metastable. The barrier to this wasn't calculated and may be high, and other products may lie lower.", "binding": "It is split into C4H9S (bonded to the surface's W) and H (bonded to the surface's W). Within the adsorbate 1 S–H bond opened.", "energy_from_the_same_zero_eV": {"r²SCAN+rVV10": -2.71, "rev-vdW-DF2": -2.45, "vdW-DF2": -1.63}}, "log10_of_the_desorption_rate_per_s": {"about": "Only an estimate, which takes the binding energy for the barrier. Its prefactor of 1e16 per second is assumed, and could be off by two or three powers of ten. Each 0.1 eV of error in the energy is about another, and r²SCAN+rVV10 mostly binds too strongly, so the true rate is probably higher, and may lie outside the range. A reaction may come first.", "150 °C": {"r²SCAN+rVV10": -1, "range_over_the_functionals": [-1, 6]}, "300 °C": {"r²SCAN+rVV10": 4, "range_over_the_functionals": [4, 9]}}, "in_r²SCAN+rVV10": {"geometry": {"about": "A bond here is a distance within 0.4 Å of the sum of two covalent radii, or 0.3 Å with H.", "binding": "Its S is bonded to 2 W of the surface.", "bonds_to_the_surface": {"adsorbate S (which had bonds to 1 C and 1 H) to surface W (which had 1 O among its neighbours)": {"ang": [2.44], "bond_index_ICOBI": [0.42]}, "adsorbate S (which had bonds to 1 C and 1 H) to surface W (which had 2 O among its neighbours)": {"ang": [2.51], "bond_index_ICOBI": [0.39]}}, "height_of_its_lowest_S_over_the_outermost_O_ang": 0.98, "its_most_changed_bonds_free_and_adsorbed_ang": {"S–C": [[1.82, 1.857]], "S–H": [[1.343, 1.353]]}, "angles_free_and_adsorbed_deg": {"at its bonded S": [[96.6], [100.5]]}, "largest_move_in_the_slab_but_for_H_ang": {"O": 0.14}, "shortest_distance_to_its_periodic_images_ang": 5.7}, "parts_of_the_energy_eV": {"straining_the_slab": 0.21, "straining_the_adsorbate": 0.1, "between_its_periodic_images_without_the_slab": 0.0, "joining_the_two_in_those_shapes": -1.73}, "rVV10's_term_within_the_whole_eV": -0.57, "bader_charges_e": {"net_on_the_adsorbate's_atoms": 0.02, "at_its_closest_bonds_before_and_after": {"surface W (which had 1 O among its neighbours)": [0.38, 0.52], "adsorbate S (which had bonds to 1 C and 1 H)": [0.0, -0.17], "surface W (which had 2 O among its neighbours)": [0.64, 0.75]}}, "dipole_of_the_free_adsorbate_debye": 1.87, "work_function_clean_and_covered_eV": [5.13, 4.03], "d_band_centre_of_the_clean_site_from_the_fermi_level_eV": {"W": -0.18}, "other_relaxed_structures": [{"binding": "Its S is bonded to 1 W of the surface.", "closest_bonds": ["adsorbate S (which had bonds to 1 C and 1 H) to surface W (which had 1 O among its neighbours), 2.58 Å"], "energy_from_the_same_zero_eV": -1.39}], "structure": {"about": "In Å, from the slab's nearest atom, with z along the outward normal.", "cell_ang": [[10.951, 0.0, 0.0], [-3.65, 10.325, 0.0], [0.0, 0.0, 29.0]], "adsorbate": ["C 5.52 -0.26 3.24", "C 4.33 0.65 2.96", "C 3.10 -0.15 2.56", "C 1.85 0.68 2.36", "S 1.98 1.91 0.98", "H 5.32 -0.92 4.08", "H 5.75 -0.88 2.37", "H 6.41 0.32 3.48", "H 4.59 1.35 2.15", "H 4.10 1.25 3.84", "H 3.31 -0.72 1.64", "H 2.86 -0.90 3.32", "H 1.60 1.29 3.23", "H 0.98 0.07 2.08", "H 1.93 3.07 1.67"], "nearest_atoms_of_the_slab": ["O 0.00 0.00 0.00", "W 3.20 1.83 -1.13", "W 0.55 1.75 -1.08", "O 4.75 2.70 0.01", "O 5.55 0.08 -0.01", "W 4.09 -0.74 -1.20", "O 6.44 -2.50 -0.01", "O -0.92 2.69 0.00", "W 2.27 4.45 -1.23", "O 3.72 5.24 -0.01", "O 0.97 -2.50 -0.02", "W 1.45 -0.86 -1.17", "W 6.05 1.73 -1.17", "W 6.94 -0.85 -1.17", "W -0.36 4.32 -1.16"]}}, "as_the_other_functionals_relaxed_it": {"rev-vdW-DF2": {"lattice_longer_by_percent": 0.3, "bond_from_its_S_to_W_ang": 2.45}, "vdW-DF2": {"lattice_longer_by_percent": 2.7, "binding": "Its S is bonded to 1 W of the surface.", "bond_from_its_S_to_W_ang": 2.8}}, "orbital_levels_from_the_vacuum_eV": {"about": "An empty level within 1.2 eV of the vacuum is left out.", "r²SCAN+rVV10": {"free_adsorbate": {"highest_filled": -5.72}}}, "runs_below": "They are those on the slab with its adsorbate, and any that ran out of memory. The references' had like inputs, and are left out with their warnings. The first steps were stopped after six on purpose, which the DFT code can call a failure.", "run_times": ["relaxations with a learned potential, and not DFT (87 atoms): 38 s on one shared H100.", "search for poses with the learned potential PET-MAD-S 1.6.0 and D3 (87 atoms): 1,022 s on 16 vCPUs (AMD EPYC).", "r²SCAN+rVV10 first steps from several poses in the DFT code, 4 runs (87 atoms): 1,345 to 2,964 s each on 8 vCPUs (AMD EPYC, Intel Xeon).", "r²SCAN+rVV10 relaxation, 7 runs (87 atoms): 814 to 2,829 s each on 8 vCPUs (AMD EPYC, Intel Xeon).", "r²SCAN+rVV10 single point, 5 runs (87 atoms): 209 to 2,425 s each on 16 vCPUs (AMD EPYC, Intel Xeon).", "run in the DFT code that needed more memory, 3 runs: 143 to 581 s each on 8 vCPUs (AMD EPYC, Intel Xeon).", "rev-vdW-DF2 relaxation, 2 runs (87 atoms): 433 to 1,156 s each on 8 vCPUs (AMD EPYC).", "rev-vdW-DF2 single point, 2 runs (87 atoms): 128 to 252 s each on 16 vCPUs (Intel Xeon).", "vdW-DF2 relaxation, 2 runs (87 atoms): 965 to 1,207 s each on 16 vCPUs (AMD EPYC).", "vdW-DF2 single point, 2 runs (87 atoms): 167 to 186 s each on 16 vCPUs (Intel Xeon)."]}